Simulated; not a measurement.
{"formula": "C6H14N4O6", "space_group": "P2_1/c", "property": "refractive index and optical absorption", "method": {"name": "r²SCAN+rVV10 by independent particles, moved to HSE06's gap, without excitons, local fields, phonons or spin–orbit coupling", "program": "dft", "known_error": "In our tests on three crystals of molecules or rare-gas atoms the refractive index was 6 to 9% too high, partly because their relaxed cells are denser than the measured ones."}, "notes": ["Local fields, which are strong in a molecule or a molecular ion, would lower the index most along its bonds, and can halve the birefringence, though they hardly changed a carbonate's.", "The onsets rest on HSE06's gap, which is too narrow in such crystals, and leave out excitons, which lower a real edge and so take back much of that error, or reverse it. In our two tests, that gap lay 0.3 and 0.4 eV above the measured edge of absorption.", "Coordinates of k are in the reciprocal axes of the conventional cell.", "The remaining notes are on the crystal's structure and ground state.", "In a crystal of molecules, the gap in r²SCAN+rVV10 was typically 35 to 45% narrower than by G₀W₀ in our tests."], "structure": {"cell": {"a": 4.914, "b": 10.496, "c": 10.011, "beta": 106.05}, "sites": [["C", "4e", 0.0641, 0.1584, 0.2352], ["C", "4e", 0.3395, 0.0895, 0.0787], ["C", "4e", 0.4027, 0.5359, 0.0353], ["H", "4e", 0.0661, 0.6569, 0.7468], ["H", "4e", 0.1448, 0.5092, 0.1545], ["H", "4e", 0.168, 0.7293, 0.1432], ["H", "4e", 0.2304, 0.2219, 0.6182], ["H", "4e", 0.1933, 0.0518, -0.016], ["H", "4e", 0.4165, 0.0114, 0.1508], ["H", "4e", 0.5165, 0.1338, 0.051], ["O", "4e", 0.0457, 0.0433, 0.2721], ["O", "4e", 0.2825, 0.0396, 0.6053], ["O", "4e", 0.3703, 0.651, 0.0242], ["N", "4e", 0.0543, 0.747, 0.7102], ["N", "4e", 0.2073, 0.1859, 0.1432]], "relaxed_in": "r²SCAN+rVV10", "starting_structure": "a measured one from the Crystallography Open Database"}, "values": {"refractive_index_at_long_wavelengths": 1.6, "electronic_permittivity": 2.55, "refractive_index_at_589_nm": 1.61, "refractive_index_at_589_nm_by_polarisation": {"at 48° from a": 1.46, "at 32° from c": 1.68, "along b": 1.69}, "birefringence_at_long_wavelengths": 0.217, "birefringence_at_589_nm": 0.226, "abbe_number": 50, "onset_of_direct_absorption_at_1_per_μm_eV": 4.78, "onset_above_band_gap_eV": 0.06, "onset_of_direct_absorption_at_10_per_μm_eV": 5.82, "direct_absorption_at_589_nm_per_μm": 0, "efficiency_of_an_ideal_solar_cell_0.5_μm_thick_by_direct_absorption_percent": 0.0}, "ground_state": {"method": "r²SCAN+rVV10", "program": "dft", "energy_above_hull_meV_per_atom": 110, "magnetic_order": "none"}, "notes_on_the_results": {"notes": ["Every transition is moved up by 1.16 eV, which makes the least direct gap 4.72 eV, as in HSE06. That is also its band gap, to within 0.02 eV.", "The transition across r²SCAN+rVV10's least direct gap, at the zone-boundary point k = (0.5, 0, 0), is forbidden or nearly so: its Kane energy 2|p|²/m is under 0.01 eV. The first transition at that point whose mean Kane energy is 1 eV or more lies 2.41 eV higher.", "Some polarisation reaches 1 per μm at 4.76 eV, and at 4.91 eV all of them do, a spread of 0.15 eV. The first polarisation lies at 29° from c and the last along b, 90° apart.", "Up to 12 eV, the mean ε₂, smoothed by 0.1 eV, has 7 peaks, of which the lowest in energy and the most prominent are 0.24 at 5.0 eV, 2.7 at 7.1 eV, 2.3 at 8.6 eV and 2.0 at 10.6 eV.", "The remaining notes are on the crystal's structure and ground state.", "Its volume ends 10% smaller than in the measured structure from which it began. The calculation leaves out thermal and zero-point expansion.", "Another structure of this formula, a measured one (COD 2101616) in space group P2_1/c too, made of separate CH₄ON₂ and C₄H₆O₄ groups, lies 39 meV per atom below the crystal."]}, "run_times": {"this_property": ["HSE06 single point with band energies (60 atoms, 12 k-points, bands at 7 k-points): 52 s on 16 vCPUs (Intel Xeon).", "r²SCAN+rVV10 single point with independent-particle optics (60 atoms, 45 k-points, 225 bands, k·p interpolation between the k-points): 32 s on 16 vCPUs (AMD EPYC).", "r²SCAN+rVV10 single point with independent-particle optics (60 atoms, 45 k-points, 1 k-point for the optics, 86 empty bands): 27 s on 16 vCPUs (AMD EPYC).", "Together these used 30 vCPU-minutes."]}}